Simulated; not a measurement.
{"formula": "La2Rh4InSn3", "space_group": "P-4m2", "property": "optical response and colour of a metal", "method": {"name": "r²SCAN", "program": "dft", "known_error": "In our tests on 21 metals, its reflectance near 633 nm missed the measured one by 4 percentage points in the median, but by 19 to 28 in copper, TiN and AuAl₂, and in an earlier test by 38 in VN."}, "notes": ["The spectrum is that of independent particles, without local fields or spin–orbit coupling. The free electrons' damping isn't calculated, but taken as 0.1 eV. The transitions between bands are smeared by 0.1 eV, and their lifetimes, which would smooth peaks and dips, are left out.", "A reflectance is a flat surface's at normal incidence, and the colour is that of its mirror reflection in daylight. They and ε are means over polarisations. The film is free-standing and has that mean ε, and the sunlight is AM1.5G. The sphere is far smaller than the wavelength, and a value for a range is a mean over photon energy.", "r²SCAN misplaces the f levels of La, so the transitions from or to them are unreliable.", "The lowest plasmon is taken as the first energy at which ε₁ rises through zero with an ε₂ under 2, or under 5 if that zero is sharp. The strongest peak of energy loss can lie far higher. Over 8 eV ε₁ often grazes zero, so the plasmon can be many eV wide, and another zero could have counted. Its energy hasn't been tested against measurement."], "values": {"unscreened_plasma_energy_of_free_electrons_eV": 3.75, "least_unscreened_plasma_energy_over_polarisations_eV": 2.54, "polarisation_of_plasmon_and_onset": "across c", "lowest_plasmon_eV": 12.81, "interband_onset_eV": null, "reflectance_percent": {"450 nm": 49, "550 nm": 50, "633 nm": 49, "650 nm": 48}, "permittivity_at_633_nm": {"ε1": 0.13, "ε2": 15}, "interband_ε2": {"0.5 eV": 70, "0.75 eV": 50, "1 eV": 30, "1.25 eV": 20, "1.5 eV": 14, "2 eV": 15, "3 eV": 8.4, "5 eV": 6.3}, "colour_CIELAB": {"L*": 76, "a*": -1, "b*": 1, "C*": 2}, "sunlight_absorbed_by_an_opaque_piece_percent": 43, "daylight_through_a_10_nm_film_percent": 30, "width_of_hyperbolic_range_eV": 0.0, "absorption_of_a_small_sphere_in_water_um2_per_um3": {"400 to 700 nm": 21, "700 to 1350 nm": 7.4}, "mean_interband_ε2_from_800_to_2500_nm": 34}, "structure": {"cell": {"a": 4.501, "c": 10.78}, "sites": [["La", "2g", 0, 0.5, 0.2471], ["Rh", "1a", 0, 0, 0], ["Rh", "1b", 0.5, 0.5, 0], ["Rh", "2g", 0, 0.5, 0.6342], ["In", "1c", 0.5, 0.5, 0.5], ["Sn", "1d", 0, 0, 0.5], ["Sn", "2g", 0, 0.5, 0.8733]], "relaxed_in": "r²SCAN", "starting_structure": "a calculated one from the Alexandria database"}, "ground_state": {"method": "r²SCAN", "program": "dft", "energy_above_hull_meV_per_atom": 7, "magnetic_order": "none"}, "notes_on_the_results": {"notes": ["The free electrons' plasma energy is 3.75 eV (4.2 across c and 2.5 along c). The plasmon is given for light polarised across c, where the crystal conducts best. That polarisation's ε₁ first rises through zero at 1.62 eV, but with an ε₂ of 15 that is too damped to count as a plasmon. The lowest zero that is sharp, or has little loss, is the plasmon at 12.81 eV.", "For light polarised across c, the ε₂ of the transitions between bands is already over 1 at 0.3 eV, the lowest energy that is looked at, so no onset is given. A clear window, in which it stays under 1 just above the plasmon, is looked for only where the plasmon lies under 5 eV.", "At 633 nm, by axis, ε is −0.54 + 17i across c and 1.5 + 11i along c. Depending on the polarisation, it reflects 52% across c and 42% along c, a contrast of 10 points.", "The absorption of a small sphere of it in water has no strong, clear peak between 0.5 and 5 eV, but rises to 63 μm² per μm³ by 5 eV. The sphere's plasmon needs ε₁ near −3.5 and a small ε₂.", "From 4.42 eV to 6.83 eV, ε₁ is negative for one polarisation and positive for another, and that is the widest of several such stretches. But to count as hyperbolic it has to be larger in size than ε₂ in both, and no such range is 0.05 eV wide. Within that stretch it comes nearest at 5.12 eV, where ε is 1.1 + 5.7i across c and −1.2 + 7.1i along c."]}, "run_times": {"this_property": ["r²SCAN single point with independent-particle optics (10 atoms, 294 k-points, 147-point k-mesh for the optics, 182 bands, k·p interpolation between the k-points): 2.1 min on 4 vCPUs (AMD EPYC)."]}}